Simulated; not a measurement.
{"formula": "Sr3Ga3SbSi2O14", "space_group": "P321", "property": "point defect", "of": {"defect": "Ge on Sb's site"}, "method": {"name": "r²SCAN supercell at one k-point, searched from several starting structures in PBEsol, relaxed in VASP, given its energies by single points in our DFT code, corrected for its size, and set against HSE06's band edges", "program": "VASP 6.6.1 for the supercells' structures, with our DFT code for their energies, our DFT code for the band edges and the permittivity, and pydefect 0.10.1 for the correction", "known_error": "Twenty-four acceptors' levels were 0.26 eV from measured ones on average, and mostly too deep, and localised holes were up to 0.8 eV too deep; formation energies were 0.5 eV off for Schottky and Frenkel pairs, nearly all in halides, and a like calculation of neutral oxygen vacancies was 0.8 eV off. All those tests but the oxygen vacancies' had VASP's energies for the supercells, and not our DFT code's. The cells weren't relaxed again in our DFT code, which would usually change the energies only slightly. A capture's relaxation and emission peak are more sensitive to that."}, "notes": ["Charges from +3 to −1 were calculated, in a supercell of 69 atoms whose images lie 9.7 Å apart. There, at one mean-value k-point, away from Γ, VASP relaxed 19 defect structures with PBEsol, and then, with r²SCAN, the best at each charge that the defect held. A relaxation stops, often at its first step in the second functional, once it is predicted to gain under 4 meV more in the first or 8 meV in the second, and that gain is counted. One that runs out of steps may have up to 50 meV left. The size correction (after Kumagai and Oba) uses a static permittivity of 10.7 to 16.2 by axis.", "No charge more negative than −1 was calculated, so any level at which this Ge takes electrons into its own s shell is missing. Only the nearest neighbours are listed, so longer bonds may be left out. HSE06 often makes so wide a gap too narrow, by a few tenths of an eV or, in the widest, by over 2 eV, so levels may lie further from one edge or both than is given, and one just inside the true gap may be missed. The edges' error also passes into the formation energies of charged states, and of those with a shallow or localised carrier.", "The remaining notes are on the crystal's structure and ground state.", "The gap in r²SCAN is typically 20 to 30% too narrow, by our tests."], "caution": "Some of these results are doubtful; see the notes after them.", "structure": {"cell": {"a": 8.286, "c": 5.091}, "sites": [["Sr", "3e", 0.4324, 0, 0], ["Ga", "3f", 0.7493, 0, 0.5], ["Sb", "1a", 0, 0, 0], ["Si", "2d", "1/3", "2/3", 0.4674], ["O", "2d", "1/3", "2/3", 0.7812], ["O", "6g", 0.094, 0.2223, 0.7711], ["O", "6g", 0.1681, 0.6952, 0.3348]], "relaxed_in": "r²SCAN", "starting_structure": "a calculated one from the Materials Cloud three-dimensional crystals database, as copied in the data set Massive Atomic Diversity"}, "values": {"host_band_gap_eV": 5.51, "stable_charges": [0, -1], "further_charges_may_be_stable": true, "transition_levels": [{"charges": "0/-1", "above_valence_band_eV": 1.87, "below_conduction_band_eV": 3.64, "kind": "hole localised at the defect"}], "formation_energy_with_fermi_level_at_valence_band_top_eV": {"0": 0.93, "-1": 2.8}, "formation_energy_with_fermi_level_in_mid_gap_eV": 0.04, "growth_for_these_energies": {"favours_the_defect": "most", "chemical_potentials_from_elements_at_0_K_eV": {"Ge": -3.35, "Sb": -3.97}, "in_equilibrium_with": ["O₂ gas at 1000 K and 1 bar", "solid SrGa₂Si₂O₈ from the Materials Project", "solid SrGeO₃ from the Materials Project", "solid SrSiO₃ from the Materials Project", "solid Sr₂Ga₂GeO₇ from our own calculations"]}, "unpaired_electrons": {"0": 1, "-1": 0}, "capture_of_a_carrier": {"charge_before": 0, "captures": "electron", "zero_phonon_line_eV": 3.65, "relaxation_energy_eV": 1.53, "mean_phonon_energy_meV": 58, "huang_rhys_factor": 26.2, "classical_barrier_to_nonradiative_capture_eV": 0.73, "emission_peak_if_radiative_eV": 2.11, "emission_width_at_300_K_eV": 0.78}}, "ground_state": {"method": "r²SCAN", "program": "our DFT code", "energy_above_hull_meV_per_atom": 0, "magnetic_order": "none"}, "notes_on_the_results": {"notes": ["Aligned by the mean electrostatic potential, HSE06's valence-band top lies 0.83 eV below r²SCAN's, and its conduction-band bottom 0.33 eV above r²SCAN's, whose gap is 4.35 eV with the supercell's settings. These values leave out spin–orbit coupling, which hardly changes the ground state's gap. Unless it is said below, a deep level stays put while those edges move, so its depth changes by that edge's shift.", "The formation energies and levels are from single points in our DFT code with r²SCAN, at the same k-point, on the structures that VASP relaxed: the perfect cell's and the defect's at charges of +3, +2, +1, 0 and −1, and also as the trapped hole distorts it. The elements' energies are our DFT code's too, as the chemical potentials are. The structures, the spins, the orbitals that decide which states count and the relaxation that follows a capture are VASP's. So are r²SCAN's own gap and band edges above, and the energy by which the perfect crystal traps a carrier, which therefore compares only roughly with the energies here.", "At the level (0/−1) the hole is localised on a pair of O that were 2.67 Å apart. Its energy is taken from the orbital that it empties, in the distorted cell with that orbital filled, since r²SCAN would spread it out, and moves with the valence-band top from r²SCAN to HSE06. It isn't known whether the defect can turn positive, since no starting structure put a second hole into the first one's distortion.", "At a charge of −1, it has 6 O at 1.91 Å, where Sb had 6 O at 1.98 Å. At a charge of 0 the defect has the localised hole. It is shared by two O, which close from 2.67 to 2.33 Å and hold 51% and 39% of its orbital.", "At a charge of 0 the defect can capture an electron from the conduction-band bottom, which frees 3.65 eV. The atoms then move, by 3.0 amu^½ Å in mass-weighted distance, and give 1.53 eV to phonons, so the emission peaks at 2.11 eV. Of that relaxation, 0.45 eV is the correction for the cell's size, mostly for the ions' polarisation beyond it. The motion and its forces are only those within the cell. By the forces that set off that motion, the phonons' mean energy is 58 meV, and so the Huang–Rhys factor is 26. That makes the band 0.70 eV wide at half its height in the cold, and 0.78 eV at 300 K. The two states' parabolas cross 0.73 eV up, which is the classical barrier to capture without light. Any error in HSE06's gap passes into these energies. Stiff modes rule the phonons' mean energy, so the Huang–Rhys factor is a lower bound. The electron is taken from its band's edge, though by this method it first traps itself in this crystal, by 0.32 eV, which would lower the zero-phonon line by as much. In our tests in GaN, this method's emission peaks were 0.15 to 0.9 eV too low.", "At a charge of +1, r²SCAN's own state would be stable. It is left out, since this method can't put a further hole's energy on the same footing as the trapped first one's, so the defect may well turn positive.", "These further numbers aren't settled. States at a charge of +2 and +1 aren't counted, since this method can't put a further, loosely held hole on the same footing as the trapped first one. If they are counted, then by r²SCAN's own states, at +3, +2, +1, 0 and −1, without the trapped one, (+2/+1) lies 0.57 eV above the valence-band top, and (+1/0) lies 0.96 eV above the valence-band top.", "By this method a hole also traps itself in the perfect crystal, by 1.07 eV, so no more than the rest of its depth binds it to the defect.", "O₂ is taken as no richer than at 1000 K and 1 bar, and all else is at 0 K. With the Fermi level less than 2.71 eV below the conduction-band bottom its energy is below zero, so it would form until it had pushed the Fermi level back."]}, "run_times": {"this_property": ["Our DFT code, r²SCAN single point (23 atoms, 36 k-points): 17 s on 4 vCPUs (AMD EPYC).", "Our DFT code, HSE06 single point with band energies (23 atoms, 36 k-points, bands at 2 k-points): 90 s on 16 vCPUs (AMD EPYC).", "Our DFT code, r²SCAN single point with band energies (23 atoms, 72 k-points, bands at 4 k-points): 17 s on 4 vCPUs (AMD EPYC).", "Our DFT code, r²SCAN DFPT Γ-point phonons, permittivity and Born charges with their ground state (23 atoms, 36 k-points, further k-points of its own for the field's response): 61 s on 16 vCPUs (AMD EPYC).", "pydefect, finite-size charge corrections, 27 runs: 2 to 3 s each on 4 vCPUs, summing to 55 s.", "Our DFT code, r²SCAN single point, 7 runs (69 atoms, 1 k-point): from 44 s (charged cell) to 2.3 min (spin-polarised) on 4 vCPUs (Intel Xeon), summing to 10 min.", "Our DFT code, r²SCAN single point with band energies (23 atoms, 72 k-points, bands at 13 k-points): 62 s on 4 vCPUs (Intel Xeon).", "Its runs, timed or not, include those on the perfect crystal, and any on an element, but not those behind its hull of competing phases."]}}